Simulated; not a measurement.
{"formula": "C11H14O3", "space_group": "P1", "property": "band gap", "method": {"name": "HSE06, without phonons or spin–orbit coupling, but for the values that name the coupling", "program": "dft", "known_error": "In our tests on crystals of molecules or rare-gas atoms, HSE06's gap was 2 to 4.6 eV narrower than our G₀W₀'s and 3.8 narrower than one measured band gap, though 0.3 above one edge of absorption."}, "notes": ["HSE06's band edges were sought on its k-mesh, at points where the ground state's bands lie at or near their edges, and where its own levels pointed to a narrower gap. So a place that symmetry doesn't fix is usually taken from those bands, and is only rough.", "Coordinates of k are in the reciprocal axes of the conventional cell."], "values": {"band_gap_eV": 5.68, "gap_type": "indirect, but nearly direct", "valence_top_at": "zone-boundary point k = (0.5, 0.5, 0.5)", "conduction_bottom_at": "near k = (0.53, 0.6, 0.33)", "least_direct_gap_eV": 5.7, "least_direct_gap_at": "zone-boundary point k = (0.5, 0.5, 0.5)", "band_gap_with_spin_orbit_eV": 5.67}, "structure": {"cell": {"a": 5.797, "b": 6.391, "c": 7.256, "alpha": 67.28, "beta": 84, "gamma": 66.7}, "sites": [["C", "1a", 0, 0, 0], ["C", "1a", -0.0108, 0.3121, 0.6952], ["C", "1a", 0.0121, 0.0684, 0.1771], ["C", "1a", 0.1431, 0.7229, 0.0862], ["C", "1a", 0.1585, 0.615, 0.9314], ["C", "1a", 0.2798, 0.9049, 0.2626], ["C", "1a", 0.3765, 0.6908, 0.1919], ["C", "1a", 0.4104, 0.9479, 0.3744], ["C", "1a", 0.7206, 0.3429, 0.7433], ["C", "1a", 0.7512, 0.0857, 0.8883], ["C", "1a", 0.7778, 0.9269, 0.7666], ["H", "1a", 0.0267, 0.6517, 0.2025], ["H", "1a", 0.2537, 0.415, 0.9908], ["H", "1a", 0.2524, 0.6927, 0.7985], ["H", "1a", 0.3292, 0.1088, 0.4142], ["H", "1a", 0.4518, 0.5126, 0.3157], ["H", "1a", 0.5274, 0.7047, 0.0893], ["H", "1a", 0.6023, 0.8224, 0.4294], ["H", "1a", 0.6005, 0.0796, 0.9911], ["H", "1a", 0.591, 0.9552, 0.7209], ["H", "1a", 0.6, 0.4146, 0.6095], ["H", "1a", 0.6524, 0.4767, 0.8152], ["H", "1a", 0.8785, 0.9841, 0.6306], ["H", "1a", 0.8786, 0.0143, 0.2843], ["H", "1a", 0.9646, 0.2641, 0.138], ["O", "1a", 0.0684, 0.4345, 0.5523], ["O", "1a", 0.1467, 0.1124, 0.8422], ["O", "1a", 0.906, 0.6708, 0.8734]], "relaxed_in": "r²SCAN+rVV10", "starting_structure": "a measured one from the Crystallography Open Database"}, "ground_state": {"method": "r²SCAN+rVV10", "program": "dft", "energy_above_hull_meV_per_atom": 183, "band_gap_eV": 4.69, "magnetic_order": "none"}, "notes_on_the_results": {"notes": ["At their nearest, the two edges' k-points lie 0.22 Å⁻¹ apart.", "The gap with spin–orbit coupling is HSE06's, less the 0.01 eV that the coupling takes from the gap in r²SCAN on this structure.", "The remaining notes are on the crystal's structure and ground state.", "Its volume ends 7% smaller than in the measured structure from which it began. The calculation leaves out thermal and zero-point expansion."]}, "run_times": {"this_property": ["HSE06 single point with band energies (28 atoms, 36 k-points, bands at 9 k-points): 22 s on 16 vCPUs (AMD EPYC).", "r²SCAN single point, 2 runs (28 atoms): 8 s (48 k-points) and 13 s (180 k-points) on 16 vCPUs (AMD EPYC).", "r²SCAN single point with band energies, 3 runs (28 atoms, 48 k-points): from 8 s (bands at 40 k-points) to 11 s (bands at 181 k-points) on 16 vCPUs (AMD EPYC), summing to 27 s.", "r²SCAN+SOC single point with band energies (28 atoms, 48 k-points, with a search for the band edges over many further k-points): 40 s on 16 vCPUs (AMD EPYC).", "Together these used 29 vCPU-minutes.", "Of these, the runs added for a study of the band edges with spin–orbit coupling (methods run: r²SCAN, r²SCAN+SOC) used 23 vCPU-minutes.", "A calculation may also rest on runs that weren't added for it."]}}